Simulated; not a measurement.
{"formula": "In2O3", "space_group": "Pbcn", "property": "a calculation that gave no result", "of": {"calculation": "a search for hops in a learned potential", "settings": {"ion": "O", "by": "interstitial"}}, "method": {"name": "a search for hops in a learned potential, for the crystal as relaxed in r²SCAN", "program": "UPET 0.3.1, and the DFT code"}, "notes": ["The remaining notes are on the crystal's structure and ground state.", "The gap of an oxide of Zn, Cd, In or tetravalent Sn in r²SCAN is often half the real one."], "caution": "The crystal's structure or ground state is in some doubt; see the notes after the results.", "structure": {"cell": {"a": 7.974, "b": 5.516, "c": 5.611}, "sites": [["In", "8d", 0.1146, 0.2475, 0.0288], ["O", "4c", 0, 0.9573, 0.25], ["O", "8d", 0.1508, 0.3903, 0.3955]], "relaxed_in": "r²SCAN", "starting_structure": "a calculated one from the Materials Project"}, "ground_state": {"method": "r²SCAN", "program": "dft", "energy_above_hull_meV_per_atom": 39, "magnetic_order": "none"}, "notes_on_the_results": {"notes": ["No barrier is given for interstitial O, since the search in the learned potential failed to reach the saddle of a hop that may decide the barrier, and a second search, in PET-OMat, gave no sound path either. So DFT had no sound path to calculate. The search ran in the learned potential PET-MAD, in a supercell of 80 atoms that repeats every 11.0 Å, with the crystal's lattice held. The interstitial and its saddles were then relaxed again in a cell of 320 atoms (15.7 Å), whose energies are given. The potential has no notion of charge. The interstitial can rest in several forms. Form A is at (0.16, 0.48, 0.28), with 2 In at 2.12 to 2.19 Å and 1 O at 1.49 Å. Form B, which is 0.28 eV higher, is at (0.09, 0.06, 0.74), with 2 In at 2.10 to 2.18 Å and 1 O at 1.47 Å. Form C, which is 0.63 eV higher, is a pair of O atoms 1.46 Å apart that share one O1 site. Form D, which is 0.71 eV higher, is at (0.05, 0.20, 0.72), with 2 In at 2.06 to 2.13 Å and 1 O at 1.46 Å. Energies are counted from the interstitial's lowest form. The interstitial's lowest hops are one from form B to form C, of 0.77 Å, with its saddle at 0.69 eV; one from form B to form D, of 0.97 Å, at 0.81 eV; one from form A to form A, in which 2 atoms move together, by 2.27 and 0.83 Å, at 1.05 eV; one from form A to form C, in which 3 atoms move, but not in step, by 2.32, 0.83 and 0.77 Å, at 1.08 eV; one from form A to form D, in which 2 atoms move together, by 2.27 and 0.83 Å, at 1.11 eV. Of 40 candidate hops, 17 were followed to a saddle, and 9 of those proved to be several hops in a row. The search dropped 3 of the 40 beforehand, for lying over about 5 eV halfway or for sliding to another resting place. As the potential relaxes them, without DFT, the hops that it followed to a saddle cross the crystal along c at 1.05 eV, which is at best an upper limit. That figure doesn't count as a value. Halfway along, and roughly relaxed by the potential in the smaller cell, 3 hops whose saddles weren't reached lie at 0.28 eV, 0.42 eV and 0.57 eV. The search broke down there, so that is no result. 2 of their bands had their highest images at 22.85 eV and 1.50 eV when given up, which is no result either. The search was then repeated with PET-OMat as the potential. As the potential relaxes them, without DFT, the hops that it followed to a saddle cross the crystal along c at 0.91 eV, which is at best an upper limit. That figure doesn't count as a value. Halfway along, and roughly relaxed by the potential in the smaller cell, one hop whose saddle wasn't reached lies at 0.95 eV. The search broke down there, so that is no result. Its band had its highest image at 9.97 eV when given up, which is no result either. Every barrier, place, length and energy here, but the perfect crystal's, comes from structures that the learned potential relaxed and DFT didn't. Fixed settings of the search for hops, unless a run says otherwise: BFGS relaxes the defect's forms to 0.015 eV/Å or for 150 steps, whichever comes first. Each hop is first relaxed halfway along, in up to 5 of the roomiest ways past the atoms in between. Only hops that may bear on a barrier, and a few more, get a band, by one of those ways. Another way gets one only if its middle lies below that band's top, so a lower way can be missed. A band starts with 5 to 9 images between its ends, and has springs of 1 eV/Å² and the improved tangent. FIRE moves it to 0.3 eV/Å or for 25 steps, and then, with its top image climbing and looser limits for the others, to 0.04 eV/Å or for 80 steps. A band that passes a resting place is split there. A top image that hasn't settled is then moved on its own, by BFGS. A hop is given up if its ends relax to other places, if over 0.12 eV/Å is left on its top image, or if an atom jumps over 2.2 Å between images. In a larger cell BFGS relaxes each form and saddle to 0.01 eV/Å or for 110 steps, with a saddle kept from moving along its unstable mode, or along its band if none is found. It counts as lost there if its fastest atom's distance to one of its 4 nearest neighbours changes by over 0.3 Å. Any band still running 120 minutes into the search is stopped, and so is any relaxation at 180 minutes. Fixed settings of the denser bands in PET-MAD: up to 12 hops that still have no saddle, and may decide the easiest path or the barrier that was asked for, get such bands from two starts, and keep the lower. Those have 7 to 35 images between their ends, whatever number the run has set, and springs of 5 eV/Å². FIRE moves them whole for up to 250 steps, and only then do their top images climb, by BFGS. They are given up 220 minutes into the search, and in this potential the search's other two limits on time are 180 minutes longer than usual. Within one search, any second potential only recalculates the energies, with no atom moved, and its figures aren't given here.", "The remaining notes are on the crystal's structure and ground state.", "The crystal lies 39 meV per atom above another structure of this formula, a measured one (COD 2310009) in space group Ia-3."]}, "run_times": {"this_calculation": ["The learned potential PET-MAD, relaxations and nudged elastic bands for an interstitial's hops, then single points of the smaller cell in PET-OMat (81 atoms, at least 17 paths, minima and saddles relaxed again with 321 atoms): 4.0 h on 16 vCPUs (Intel Xeon).", "The learned potential PET-OMat, relaxations and nudged elastic bands for an interstitial's hops, then single points of the smaller cell in PET-MAD (81 atoms, at least 22 paths, minima and saddles relaxed again with 321 atoms): 4.3 h on 16 vCPUs (AMD EPYC).", "Together these used 133 vCPU-hours."]}}